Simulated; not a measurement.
{"formula": "Ba3NF3", "space_group": "P2_1/m", "property": "surface energy and band edges", "of": {"face": "(1 0 0)", "termination": "F, with Ba at 0.29 Å beneath it as cut"}, "method": {"name": "r²SCAN on a slab, with HSE06 for the band edges that are marked so", "program": "dft", "known_error": "In our tests on ten faces, ionisation energies were on average 0.4 eV off in HSE06 and 0.8 in r²SCAN, and up to 1.1 and 1.7 too low (MgO), and seven faces' affinities 0.3 and 0.4 eV off on average, and up to 0.9 and 1.2; the surface energy is untested."}, "notes": ["The band edges are the crystal's own, and leave out the face's states in the gap.", "The cut breaks 14.0 Ba–F (2.78 to 2.85 Å) bonds per nm², for the two new faces together.", "The slab is bare and stoichiometric. A learned potential (PET-OMat) chose its cut and starting positions, from which r²SCAN relaxed it, with its middle held. A reconstruction may have been missed.", "The remaining notes are on the crystal's structure and ground state.", "The gap in r²SCAN is typically 20 to 30% too narrow, by our tests."], "caution": "Some of these results are doubtful; see the notes after them.", "values": {"surface_energy_J_per_m2": 0.26, "ionisation_energy_eV": 2.31, "electron_affinity_eV": 0.76, "ionisation_energy_hse06_eV": 2.72, "electron_affinity_hse06_eV": 0.45, "gap_at_face_eV": 1.38, "empty_surface_states_below_conduction_bottom_eV": 0.17, "tensile_surface_stress_averaged_over_directions_N_per_m": -0.3, "outer_atoms_move_out_from_slab_middle_A": {"F": -0.34}}, "structure": {"cell": {"a": 7.602, "b": 4.052, "c": 10.602, "beta": 102.14}, "sites": [["Ba", "2e", 0.0831, 0.25, 0.3677], ["Ba", "2e", 0.2247, 0.25, 0.9244], ["Ba", "2e", 0.5933, 0.25, 0.3453], ["N", "2e", 0.1675, 0.25, 0.657], ["F", "2e", 0.0103, 0.25, 0.108], ["F", "2e", 0.5544, 0.25, 0.0977], ["F", "2e", 0.6478, 0.25, 0.6053]], "relaxed_in": "r²SCAN", "starting_structure": "a calculated one from the Alexandria database", "slab": {"atoms": 42, "thickness_A": 22.3, "surface_cell": {"a": 4.05, "b": 10.6, "gamma": 90.0}}}, "ground_state": {"method": "r²SCAN", "program": "dft", "energy_above_hull_meV_per_atom": 41, "magnetic_order": "none"}, "notes_on_the_results": {"notes": ["The lowest of the face's empty states lies only 0.93 eV under the vacuum level, and so may reach well outside the face."]}, "run_times": {"this_property": ["The learned potential PET-OMat, first guess at the structure, which DFT may not use (14 atoms): 12 s on 4 vCPUs (AMD EPYC).", "The learned potential PET-OMat, screening and relaxations of candidate slabs, 3 runs (at most 128 atoms): from 44 s (1 face) to 9.4 min (18 faces) on 16 vCPUs, summing to 11 min.", "r²SCAN relaxation in a fixed cell, 8 runs (cell with vacuum): from 12 s (28 atoms, 12 k-points, 4 steps) to 38 s (42 atoms, 8 k-points, 5 steps) on 16 vCPUs, summing to 2.9 min.", "r²SCAN single point, 11 runs: from 14 s (14 atoms, 45 k-points) to 49 s (28 atoms, 10 k-points, cell with vacuum) on 4 vCPUs (Intel Xeon), summing to 5.5 min.", "r²SCAN single point, 5 runs (cell with vacuum): from 15 s (42 atoms, 10 k-points) to 70 s (42 atoms, 28 k-points) on 16 vCPUs, summing to 3.1 min.", "r²SCAN single point with band energies, 4 runs (42 atoms, cell with vacuum): from 32 s (10 k-points, bands at 21 k-points) to 80 s (15 k-points, bands at 26 k-points) on 16 vCPUs, summing to 3.4 min.", "r²SCAN single point with band energies, 2 runs (14 atoms, 30 k-points, bands at 1 k-point): 9 s each on 4 vCPUs (Intel Xeon).", "HSE06 single point with band energies (14 atoms, 30 k-points, bands at 5 k-points): 13 s on 16 vCPUs (AMD EPYC).", "HSE06 single point, 4 runs (28 atoms, cell with vacuum): from 18 s (6 k-points) to 33 s (12 k-points) on 16 vCPUs (AMD EPYC), summing to 1.7 min.", "Together these used 6.5 vCPU-hours.", "These runs were for 4 cuts of its faces together."]}}